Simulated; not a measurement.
{"formula": "FeP2O7", "space_group": "P2_1/m", "property": "magnetic moments under pressure", "method": {"name": "r²SCAN+U (U = 2.5 eV on Fe), from cells of slightly less and more volume with the shape and atoms relaxed, at 0 K", "program": "dft", "known_error": "In our tests of r²SCAN on three strongly magnetic metals, the net moment's fall with pressure was within 12% of the measured one in two of them, but three times too small in YFe₂, and in 29 crystals whose d ln m/d ln V was 1 or more, another meta-GGA found no magnetic order in half, and typically differed by a factor of two in the rest."}, "notes": ["The remaining notes are on the crystal's structure and ground state.", "r²SCAN+U can choose the wrong magnetic order, or give one to a crystal that really has none."], "caution": "Some of these results are doubtful; see the notes after them.", "values": {"log_moment_slope_with_log_volume": 0.01, "hydrostatic_bulk_modulus_GPa": 40.9}, "structure": {"cell": {"a": 6.749, "b": 5.28, "c": 8.37, "beta": 108.99}, "sites": [["Fe", "2e", 0.2041, 0.25, 0.2724], ["P", "2e", 0.1178, 0.25, 0.8408], ["P", "2e", 0.4456, 0.25, 0.6833], ["O", "2e", 0.1371, 0.25, 0.0244], ["O", "2e", 0.2618, 0.25, 0.5215], ["O", "2e", 0.3526, 0.25, 0.8364], ["O", "4f", 0.0126, 0.0138, 0.7485], ["O", "4f", 0.4205, 0.5152, 0.2941]], "relaxed_in": "r²SCAN+U (U = 2.5 eV on Fe)", "starting_structure": "a calculated one from the Alexandria database"}, "ground_state": {"method": "r²SCAN+U", "program": "dft", "energy_above_hull_meV_per_atom": 105, "magnetic_order": "ferromagnetic", "kind_of_order_is_decided_in_this_method": false}, "notes_on_the_results": {"notes": ["With 2% less and more volume (steps of 0.02 in ln V), and the shape and atoms relaxed, in the same magnetic order, the pressure changes by +0.77 and −0.86 GPa, which is a bulk modulus of 40.9 GPa. Each 1% of volume changes a by 0.20%, b by 0.11% and c by 0.70%, and the angles too.", "The integral of the spin density's size, which is 0.61 μB per atom, changes by −0.03% when squeezed and by +0.03% when stretched, so d ln m/d ln V is 0.01. The net moment doesn't change.", "Its elastic constants didn't settle whether the structure is mechanically stable, and these results are for it with its symmetry kept.", "The remaining notes are on the crystal's structure and ground state.", "Another structure of this formula, one from the Materials Project in space group P2_1/c, lies 8 meV per atom below the crystal.", "The magnetic order is undecided, since the lowest states are too close to rank with confidence.", "The crystal comes out as a metal with its U, which suits insulators: a U favours moments, and an order of charges or orbitals that would open a gap can be missed."]}, "run_times": {"this_property": ["r²SCAN+U relaxation in a fixed cell, 9 runs (20 atoms, 300 k-points, spin-polarised): from 43 s (4 steps) to 2.0 min (7 steps) on 16 vCPUs (AMD EPYC), summing to 13 min."]}}